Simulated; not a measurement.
{"formula": "KBaLaF6", "space_group": "P-6", "property": "spin–orbit splittings at the band edges", "method": {"name": "r²SCAN with spin–orbit coupling", "program": "dft", "known_error": "In our tests on 11 semiconductors with no atom heavier than tellurium, r²SCAN's split-off energies were typically 5% under the measured ones (in Carrier and Wei, arXiv:cond-mat/0403409), while its gaps are usually too narrow, and its spin splittings have had only one test against measurement (Sakano et al., arXiv:1205.3005)."}, "notes": ["The bands, and so the gap, were made self-consistent with spin–orbit coupling, with no atom moved.", "The remaining notes are on the crystal's structure and ground state.", "The gap of a halide in r²SCAN is typically 25 to 35% too narrow, by our tests."], "caution": "Some of these results are doubtful; see the notes after them.", "structure": {"cell": {"a": 6.638, "c": 3.854}, "sites": [["K", "1a", 0, 0, 0], ["Ba", "1c", "1/3", "2/3", 0], ["La", "1f", "2/3", "1/3", 0.5], ["F", "3j", 0.425, 0.1017, 0], ["F", "3k", 0.0527, 0.6886, 0.5]], "relaxed_in": "r²SCAN", "starting_structure": "a calculated one, made by putting other elements into a structure from the Materials Project or the Crystallography Open Database and relaxing it with the learned potential PET-OMat"}, "values": {"r²SCAN_gap_without_the_coupling_eV": 7.28, "r²SCAN_gap_with_the_coupling_eV": 7.22, "valence_top_at": "Γ", "conduction_bottom_at": "Γ", "valence_spin_splitting_meV": 0, "valence_spin_splitting_coefficient_α_eV_Å": "under 0.05", "conduction_spin_splitting_meV": 0, "conduction_spin_splitting_coefficient_α_eV_Å": "under 0.05"}, "ground_state": {"method": "r²SCAN", "program": "dft", "energy_above_hull_meV_per_atom": 0, "magnetic_order": "none"}, "notes_on_the_results": {"notes": ["Without the coupling, the valence edge at Γ has three levels within 75 meV. With it, the second pair of levels there lies 58 meV lower than the first, and the third 178 meV lower. The closest fit to one threefold level has a split-off energy of 138 meV. That doesn't count as a value, since without the coupling another level lies only 289 meV beyond them, and may be among those pairs.", "Without the coupling, the conduction edge isn't a threefold level that lies clear of the other bands, so it gets no split-off energy.", "Spins at the valence edge: the band's two branches lie within 1 meV of each other. Near Γ they have no splitting that is linear in k, or one with a coefficient under 0.05 eV Å.", "Spins at the conduction edge: the band's two branches lie within 1 meV of each other. Near Γ they have no splitting that is linear in k, or one with a coefficient under 0.05 eV Å.", "The remaining notes are on the crystal's structure and ground state.", "The crystal's relaxation began in space group P3 with 9 atoms in the primitive cell, and ended within 0.03 Å of the higher symmetry of space group P-6."]}, "run_times": {"this_property": ["r²SCAN+SOC single point with band energies (9 atoms, 72 k-points, with a search for the band edges over many further k-points): 29 s on 16 vCPUs (Intel Xeon)."]}}